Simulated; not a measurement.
{"material": "Pnnm CrB₄(101) on Pm-3m ErMg(110)", "family": "joints between two conductors", "design": {"substrate": "ErMg", "film": "CrB4", "fit": 1}, "method": "One abrupt interface between two stoichiometric slabs in vacuum, at 0 K, with the film strained to the substrate. Indices are on the axes of each space group's standard setting. Each crystal was relaxed beforehand in r²SCAN+rVV10 in VASP. The learned potential PET-MAD ranked its faces and endings, and with D3 chose the arrangement, and but for magnetic metals and some other magnets set the film's thinning and inner displacements and each slab's far face, which DFT holds as they are. r²SCAN+rVV10 in our DFT code (PAW, 480 eV, dipole correction) relaxed up to 6 Å on each side of the interface, and the same atoms of each slab alone, for up to three pairs of endings. The values are those of the pair with the highest work of separation less the cost of its two cuts, which is the potential's less what the bare slabs gain in DFT.", "check_against_measurements": {"summary": "The works were compared with published values for 30 pairs. The 6 pairs of solid elements, whose values rest on estimated surface energies, were 0.27 J/m² off (root mean square), but the 24 of a metal on a carbide, nitride or boride, mostly measured as liquid drops and then raised by 28% (the median by which the solid metals' calculated surface energies exceed their liquids' measured surface tensions), were 1.3 J/m² too high on average, and their differences hardly beat predicting none (1.15 against 1.26 J/m²). The work functions of 41 faces, nearly all of elements, were 0.31 eV off, and 0.11 eV too low on average. Works between other compounds, and the distance, are unchecked. About a fifth of the library was added after this comparison: most of its magnets, ordered alloys and semimetals, every crystal of over 24 atoms, and those with Pr, Nd or a noble gas.", "properties": {"work of separation": {"bar": "missed, with an error in a change of 1.18 J/m², against a bar of 0.45 and 1.44 for predicting no change", "least_change_taken_as_resolved": "1.45 J/m²"}, "contact potential": {"bar": "missed, with an error in a change of 0.41 eV, against a bar of 0.30 and 0.82 for predicting no change", "least_change_taken_as_resolved": "0.45 eV"}}}, "known_limit": "Where our DFT code holds a lanthanide's 4f shell in the core, it uses pslibrary's PAW files with an added f projector. That projector was set by agreement with VASP, so a repeat in VASP isn't wholly independent.", "warnings": ["The 4f electrons of Er are held in the core, as for a trivalent atom, by pslibrary's PAW files with an added f projector that was set by agreement with VASP.", "Nothing tests how far the two crystals would react in time, or whether this interface could be grown. Other faces, endings or oxygen contents can give very different values."], "substrate": {"formula": "ErMg", "space_group": "Pm-3m", "lattice_lengths_A": [3.749, 3.749, 3.749], "face": "(110)", "cells_in_the_ending": 1, "outer_planes_before_relaxing": "ErMg, ErMg at 2.7 Å", "on_the_relaxed_bare_face": "each element's outermost atom lies at a depth of 0.0 Å for Mg and 0.3 Å for Er", "bare_work_function_eV": 3.85}, "film": {"formula": "CrB4", "space_group": "Pnnm", "lattice_lengths_A": [4.706, 5.452, 2.845], "face": "(101)", "cells_in_the_ending": 1, "outer_planes_before_relaxing": "B₄, Cr₂ at 0.5 Å, B₄ at 1.0 Å, B₄ at 2.5 Å", "on_the_relaxed_bare_face": "each element's outermost atom lies at a depth of 0.0 Å for B and 0.5 Å for Cr", "note": "The lattice lengths are the unstrained crystal's, and the bare levels the strained film's.", "bare_work_function_eV": 5.36}, "fit": "2 cells of CrB₄(101) on 3 of ErMg(110), with [010] along [1-10], in 59.6 Å² and 130 atoms; the film is strained by +2.2% and −2.8% in the plane and +0.7% along its normal", "values": {"work_of_separation_J_per_m2": 3.21, "shortest_distance_across_A": 2.36, "contact_potential_eV": 1.52}, "standard_errors": {}, "definitions": {"work_of_separation_J_per_m2": "The energy to part the interface into two relaxed slabs, with the film still strained.", "shortest_distance_across_A": "The shortest distance between an atom of the substrate and one of the film.", "contact_potential_eV": "The film's work function less the substrate's, on the bare faces that join."}, "search": ["the learned potential PET-MAD, with D3's dispersion, relaxed 32 placings, and has a work of separation of 3.33 J/m² for this one", "ErMg ends, before relaxing and in one cell of its face, in ErMg, ErMg at 2.7 Å", "CrB₄ ends, before relaxing and in one cell of its face, in B₄, Cr₂ at 0.5 Å, B₄ at 1.0 Å, B₄ at 2.5 Å", "the potential has no spin, and was given Y in place of Er"], "other_endings": [], "bonding": "shortest distance across 2.36 Å (B–Mg, the film's atom first); contacts within 1.17 times their covalent radii and 0.7 Å of both atoms' shortest: B–Mg 8.4 per nm² at 2.36–2.61 Å, B–Er 25.2 per nm² at 2.40–3.00 Å, Cr–Er 3.4 per nm² at 2.77–2.86 Å, Cr–Mg 3.4 per nm² at 2.77–2.94 Å", "structure": {"cell_A": [[0.0, 5.301, 0.0], [-11.246, 0.0, 0.0], [0.0, 0.0, 38.4]], "symbols": "Er Mg Er Mg Er Mg Er Mg Er Mg Er Mg Er Mg Er Mg Er Mg Er Mg Er Mg Er Mg Er Mg Er Mg Er Mg B B B B Cr Cr B B B B B B B B Cr Cr B B B B B B B B Cr Cr B B B B B B B B Cr Cr B B B B B B B B Cr Cr B B B B B B B B Cr Cr B B B B B B B B Cr Cr B B B B B B B B Cr Cr B B B B B B B B Cr Cr B B B B B B B B Cr Cr B B B B", "substrate_atoms": 30, "positions_from_the_learned_potential_A": [[-7.5, 5.29, 7.62], [-5.62, 2.64, 7.46], [-7.5, 2.65, 10.15], [-5.62, 0.0, 10.24], [-7.5, 0.0, 12.89], [-5.62, 2.65, 12.89], [-7.47, 2.63, 15.56], [-5.62, 5.28, 15.91], [-7.92, 5.13, 18.57], [-5.6, 2.67, 18.47], [-3.75, 5.29, 7.62], [-1.88, 2.64, 7.46], [-3.75, 2.65, 10.15], [-1.87, 0.0, 10.24], [-3.75, 0.0, 12.89], [-1.87, 2.65, 12.89], [-3.78, 2.64, 15.56], [-1.91, 5.29, 15.57], [-3.32, 0.05, 18.54], [-1.72, 2.72, 18.09], [-0.0, 5.29, 7.62], [-9.37, 2.64, 7.46], [-0.0, 2.65, 10.15], [-9.37, 0.0, 10.24], [0.0, 0.0, 12.89], [-9.37, 2.65, 12.89], [-0.01, 2.65, 15.42], [-9.33, 5.29, 15.57], [-0.02, 0.09, 18.15], [-9.54, 2.59, 18.06], [-2.57, 0.36, 30.93], [-5.38, 1.16, 30.94], [-2.29, 4.07, 30.77], [-5.1, 2.76, 30.77], [-7.22, 2.09, 30.44], [-4.41, 4.73, 30.44], [-6.55, 0.14, 30.24], [-3.75, 1.38, 30.24], [-6.26, 3.79, 30.04], [-3.45, 3.04, 30.05], [-4.02, 0.4, 28.67], [-6.83, 1.12, 28.67], [-3.71, 4.04, 28.49], [-6.52, 2.79, 28.49], [-3.03, 2.08, 28.08], [-5.84, 4.74, 28.08], [-2.38, 0.14, 27.7], [-5.19, 1.39, 27.7], [-2.09, 3.78, 27.54], [-4.9, 3.04, 27.54], [-5.5, 0.41, 26.23], [-2.68, 1.12, 26.23], [-5.2, 4.04, 26.06], [-2.39, 2.78, 26.06], [-4.54, 2.08, 25.66], [-7.35, 4.73, 25.66], [-3.87, 0.13, 25.27], [-6.68, 1.39, 25.26], [-3.57, 3.76, 25.1], [-6.39, 3.05, 25.1], [-7.01, 0.39, 23.79], [-4.18, 1.12, 23.8], [-6.71, 4.04, 23.63], [-3.9, 2.78, 23.62], [-6.06, 2.08, 23.27], [-3.24, 4.73, 23.23], [-5.38, 0.12, 22.89], [-2.57, 1.38, 22.82], [-5.06, 3.76, 22.68], [-2.27, 3.05, 22.62], [-2.89, 0.4, 21.31], [-5.64, 1.15, 21.42], [-2.58, 4.02, 21.11], [-5.35, 2.78, 21.17], [-7.5, 2.09, 20.78], [-4.75, 4.73, 20.87], [-6.77, 0.14, 20.67], [-4.11, 1.44, 20.54], [-6.55, 3.82, 20.37], [-3.73, 3.02, 20.1], [-8.19, 0.36, 30.93], [-11.0, 1.16, 30.94], [-7.91, 4.07, 30.77], [-10.72, 2.76, 30.77], [-1.59, 2.09, 30.44], [-10.03, 4.73, 30.44], [-0.93, 0.14, 30.24], [-9.37, 1.38, 30.24], [-0.64, 3.79, 30.04], [-9.07, 3.04, 30.05], [-9.64, 0.4, 28.67], [-1.21, 1.12, 28.67], [-9.33, 4.04, 28.49], [-0.9, 2.79, 28.49], [-8.65, 2.08, 28.08], [-0.22, 4.74, 28.08], [-8.0, 0.14, 27.7], [-10.81, 1.39, 27.7], [-7.71, 3.78, 27.54], [-10.53, 3.04, 27.54], [-11.13, 0.41, 26.23], [-8.3, 1.12, 26.23], [-10.82, 4.04, 26.06], [-8.02, 2.78, 26.06], [-10.16, 2.08, 25.66], [-1.72, 4.73, 25.66], [-9.49, 0.13, 25.27], [-1.06, 1.39, 25.26], [-9.19, 3.76, 25.1], [-0.76, 3.05, 25.1], [-1.37, 0.39, 23.77], [-9.82, 1.12, 23.78], [-1.1, 4.03, 23.61], [-9.54, 2.78, 23.61], [-0.43, 2.08, 23.21], [-8.87, 4.73, 23.23], [-11.0, 0.14, 22.8], [-8.19, 1.38, 22.82], [-10.71, 3.77, 22.65], [-7.88, 3.04, 22.66], [-8.48, 0.39, 21.29], [-0.05, 1.12, 21.25], [-8.2, 4.01, 21.19], [-11.05, 2.81, 21.12], [-1.9, 2.07, 20.78], [-10.3, 4.7, 20.82], [-1.29, 0.11, 20.46], [-9.64, 1.32, 20.29], [-0.95, 3.81, 20.16], [-9.37, 3.0, 20.36]], "relaxed_positions_A": [[-7.5, 5.29, 7.62], [-5.62, 2.64, 7.46], [-7.5, 2.65, 10.15], [-5.62, 0.0, 10.24], [-7.5, 0.0, 12.89], [-5.62, 2.65, 12.89], [-7.44, 2.57, 15.49], [-5.61, 5.22, 15.84], [-7.98, 5.02, 18.52], [-5.69, 2.44, 18.46], [-3.75, 5.29, 7.62], [-1.88, 2.64, 7.46], [-3.75, 2.65, 10.15], [-1.87, 0.0, 10.24], [-3.75, 0.0, 12.89], [-1.87, 2.65, 12.89], [-3.75, 2.59, 15.52], [-1.9, 5.24, 15.55], [-3.25, -0.13, 18.55], [-1.62, 2.56, 18.03], [-0.0, 5.29, 7.62], [-9.37, 2.64, 7.46], [-0.0, 2.65, 10.15], [-9.37, 0.0, 10.24], [0.0, 0.0, 12.89], [-9.37, 2.65, 12.89], [0.0, 2.59, 15.4], [-9.31, 5.24, 15.53], [0.03, -0.07, 18.09], [-9.48, 2.43, 17.92], [-2.62, 0.44, 30.87], [-5.43, 1.24, 30.87], [-2.34, 4.14, 30.7], [-5.15, 2.84, 30.7], [-7.27, 2.17, 30.38], [-4.46, 4.81, 30.38], [-6.61, 0.22, 30.18], [-3.8, 1.46, 30.18], [-6.31, 3.86, 29.98], [-3.5, 3.11, 29.99], [-4.07, 0.48, 28.6], [-6.88, 1.2, 28.61], [-3.76, 4.11, 28.43], [-6.58, 2.86, 28.43], [-3.08, 2.16, 28.02], [-5.89, 4.82, 28.02], [-2.43, 0.21, 27.64], [-5.24, 1.46, 27.64], [-2.14, 3.85, 27.48], [-4.95, 3.12, 27.48], [-5.55, 0.48, 26.16], [-2.73, 1.19, 26.17], [-5.25, 4.12, 26.0], [-2.45, 2.86, 26.0], [-4.59, 2.16, 25.6], [-7.4, 4.81, 25.6], [-3.92, 0.2, 25.21], [-6.73, 1.46, 25.2], [-3.62, 3.84, 25.03], [-6.44, 3.12, 25.04], [-7.05, 0.48, 23.72], [-4.21, 1.19, 23.73], [-6.75, 4.11, 23.56], [-3.93, 2.85, 23.56], [-6.08, 2.16, 23.18], [-3.28, 4.8, 23.17], [-5.42, 0.21, 22.83], [-2.61, 1.46, 22.77], [-5.12, 3.84, 22.64], [-2.32, 3.12, 22.6], [-2.91, 0.47, 21.25], [-5.69, 1.23, 21.31], [-2.64, 4.09, 21.09], [-5.43, 2.87, 21.11], [-7.55, 2.16, 20.72], [-4.8, 4.82, 20.81], [-6.82, 0.22, 20.56], [-4.12, 1.48, 20.44], [-6.6, 3.9, 20.3], [-3.83, 3.08, 20.18], [-8.24, 0.44, 30.87], [-11.05, 1.24, 30.87], [-7.96, 4.14, 30.7], [-10.77, 2.84, 30.7], [-1.65, 2.17, 30.38], [-10.08, 4.81, 30.38], [-0.98, 0.22, 30.18], [-9.42, 1.46, 30.18], [-0.69, 3.86, 29.98], [-9.12, 3.11, 29.99], [-9.7, 0.48, 28.6], [-1.26, 1.2, 28.61], [-9.39, 4.11, 28.43], [-0.95, 2.86, 28.43], [-8.7, 2.16, 28.02], [-0.27, 4.82, 28.02], [-8.05, 0.21, 27.64], [-10.86, 1.46, 27.64], [-7.77, 3.85, 27.48], [-10.58, 3.12, 27.48], [-11.18, 0.48, 26.16], [-8.35, 1.19, 26.17], [-10.87, 4.12, 26.0], [-8.07, 2.86, 26.0], [-10.21, 2.16, 25.6], [-1.78, 4.81, 25.6], [-9.55, 0.2, 25.21], [-1.11, 1.46, 25.2], [-9.24, 3.84, 25.03], [-0.82, 3.12, 25.04], [-1.4, 0.47, 23.7], [-9.85, 1.19, 23.7], [-1.13, 4.1, 23.55], [-9.57, 2.86, 23.54], [-0.47, 2.16, 23.16], [-8.9, 4.81, 23.15], [-11.05, 0.22, 22.74], [-8.24, 1.46, 22.75], [-10.76, 3.84, 22.58], [-7.94, 3.12, 22.6], [-8.53, 0.48, 21.21], [-0.08, 1.2, 21.16], [-8.29, 4.08, 21.11], [-11.11, 2.89, 21.02], [-1.97, 2.16, 20.75], [-10.34, 4.79, 20.78], [-1.32, 0.21, 20.35], [-9.7, 1.41, 20.21], [-1.06, 3.89, 20.1], [-9.46, 3.1, 20.19]], "largest_force_eV_per_A": 0.041}, "run_times": ["structure search with the learned potential PET-MAD and D3 (130 atoms): 243 s on 16 vCPUs (AMD EPYC).", "r²SCAN+rVV10 relaxation of a slab in our DFT code, 3 runs (30 to 130 atoms): 36 to 576 s each on 16 vCPUs (AMD EPYC).", "r²SCAN+rVV10 single point of a slab in our DFT code, 3 runs (30 to 130 atoms): 37 to 242 s each on 16 vCPUs (AMD EPYC)."]}